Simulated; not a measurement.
{"formula": "MnRu5Ir6", "space_group": "Cmmm", "property": "orbital make-up of the electronic states", "method": {"name": "r²SCAN, with Löwdin's projections of the states", "program": "our DFT code", "known_error": "In our tests on 61 crystals, our DFT code and VASP agreed within 0.05 eV on a centre and 1 point on a share nine times in ten, but another choice of orbitals often changes a share by 10 to 60% of itself, and typically moves a centre by 0.1 eV, or by 0.3 for an early metal's d and 0.7 for a metal's p."}, "notes": ["Our DFT code projects the states on free atoms' orbitals, made orthogonal by Löwdin's method, and our own script averages over energy, so counts and shares are approximate.", "A shell's centre is the mean energy of the middle 80% of its filled states, over all its element's atoms, and its marks are the means around their 10% and 90% points. Its count includes its share of the bonds, so a formally empty shell has one too.", "Energies are from the Fermi level, and states are counted down to −12 eV. A shell may have gaps between its marks, so its centre is a mean and needn't be a level. Weight in a distant band can pull a mark far out, and the centre too.", "Densities of states are of both spins, and are converged to about 5%, except beside narrow peaks and in dips. Those at the Fermi level are averaged over about 0.1 eV, so beside a steep edge they take in its tail.", "The rest of the states lies in shells that aren't named, such as most elements' outer s, or in no orbital, as between the atoms. Most metals' empty p shells aren't projected on, so their neighbours' counts and shares take in part of that weight.", "These states are calculated without spin–orbit coupling, which would split Ir 5d.", "The remaining notes are on the crystal's structure and ground state.", "A non-collinear magnetic order, of which none was calculated, may be lower.", "r²SCAN can give a metal moments that are too large, or that the real one lacks, and can choose the wrong order."], "values": {"filled_shells": {"Mn 3d": {"electrons_per_atom": 5.5, "centre_eV": -3.0, "lower_mark_eV": -5.4, "upper_mark_eV": -1.0}, "Ru 4d": {"electrons_per_atom": 7.2, "centre_eV": -3.29, "lower_mark_eV": -6.3, "upper_mark_eV": -0.7}, "Ir 5d": {"electrons_per_atom": 7.8, "centre_eV": -3.79, "lower_mark_eV": -6.3, "upper_mark_eV": -1.0}}, "states_at_the_fermi_level_per_eV_per_atom": 0.88, "mean_states_per_eV_per_atom_in_ranges_from_the_fermi_level": {"−1.5 to 0 eV": 0.98, "−0.3 to 0 eV": 0.83, "0 to 0.3 eV": 0.83, "0 to 1.5 eV": 1.05}, "shares_at_the_fermi_level_percent": {"Ru 4d": 49, "Ir 5d": 38, "Mn 3d": 5, "the rest": 7}, "states_at_the_fermi_level_per_eV_per_atom_of_its_element": {"Mn 3d": 0.57, "Ru 4d": 1.04, "Ir 5d": 0.68}}, "structure": {"cell": {"a": 3.809, "b": 11.464, "c": 7.619}, "sites": [["Mn", "2a", 0, 0, 0], ["Ru", "2d", 0, 0, 0.5], ["Ru", "4i", 0, 0.3285, 0], ["Ru", "4j", 0, 0.3327, 0.5], ["Ir", "4l", 0, 0.5, 0.2532], ["Ir", "8n", 0, 0.1669, 0.2501]], "relaxed_in": "r²SCAN", "starting_structure": "a calculated one from the Alexandria database"}, "ground_state": {"method": "r²SCAN", "program": "our DFT code", "energy_above_hull_meV_per_atom": 39, "magnetic_order": "antiferromagnetic"}, "notes_on_the_results": {"notes": ["Within 1.5 eV of the Fermi level the density of states, per eV and atom and averaged over about 0.1 eV, is highest (1.26) at +0.95 eV. Within 1.5 eV of the Fermi level it is lowest (0.81) at +0.20 eV."]}, "run_times": {"this_property": ["Our DFT code, r²SCAN single point with density of states (24 atoms, 10×10×10 k-mesh, 18×18×18 k-mesh for the density of states, spin-polarised): 12 min on 16 vCPUs (AMD EPYC)."]}}